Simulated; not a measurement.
{"formula": "La3N2Cl", "space_group": "P6_3/mmc", "property": "relaxed structure and formation energy", "method": {"name": "r²SCAN", "program": "dft", "known_error": "On compounds other than oxides and halides in our tests, it missed measured formation enthalpies by 0.06 eV per atom and volumes by 1.6% on average. Its competing phases and elements may have used any of our builds. Put on one zero, their energies agreed within 0.13 meV per atom in nine of ten, but about one magnetic run in fifty ended in another state."}, "notes": ["A learned potential took the relaxation's first steps, and DFT finished it. No distortion of lower symmetry was looked for, except any that an order of spins or orbitals brings, so the crystal may be unstable against one.", "The hull is built from a list of measured and predicted phases of these elements, in the same method. Most of those were relaxed by a learned potential and then loosely by DFT, which in a few left the potential's cell as it was.", "The states at the Fermi level are averaged over about 0.1 eV.", "A label such as La1 counts that element's sites, in the structure's order.", "The formation energy is relative to double hcp La, N₂ molecules and Cl₂ molecules.", "Our list of phases has no other structure of this formula, so none was compared."], "structure": {"cell": {"a": 3.772, "c": 20.507}, "sites": [["La", "2a", 0, 0, 0], ["La", "4f", "1/3", "2/3", 0.1383], ["N", "4f", "1/3", "2/3", 0.5815], ["Cl", "2b", 0, 0, 0.25]], "relaxed_in": "r²SCAN", "before_relaxation": {"source": "a guess, made by putting other elements into another crystal's structure, and relaxing or resizing it with learned potentials", "space_group": "P6_3/mmc", "cell": {"a": 3.763, "c": 20.386}, "sites": [["La", "2a", 0, 0, 0], ["La", "4f", "1/3", "2/3", 0.1392], ["N", "4f", "1/3", "2/3", 0.5817], ["Cl", "2b", 0, 0, 0.25]]}}, "values": {"formation_energy_eV_per_atom": -1.752, "energy_above_hull_meV_per_atom": 0, "cohesive_energy_eV_per_atom": 5.53, "band_gap_eV": 0.0, "states_at_fermi_level_per_eV_per_atom": 0.41, "unenhanced_sommerfeld_coefficient_mJ_per_K2_per_mol_of_atoms": 0.97, "density_g_per_cm3": 6.31, "volume_Å3_per_atom": 21.05, "magnetic_order": "none", "dimensions_of_bonding": 3, "is_polar": false, "nearest_neighbours_Å": {"La–N": 2.47, "La–Cl": 3.16}, "neighbours": {"La1": "6 N at 2.75 Å [LaN₆ octahedron, angles 87 to 93°]", "La2": "3 N at 2.47 Å and 3 Cl at 3.16 Å [LaN₃Cl₃ octahedron, angles 73 to 100°]", "N": "6 La (3 at 2.47 and 3 at 2.75 Å)", "Cl": "6 La at 3.16 Å"}, "shortest_distances_of_other_pairs_Å": {"La–La": 3.58}, "lowest_mixture_of_other_formulas": [{"formula": "La5N4Cl", "space_group": "R-3m", "share_of_atoms": 0.556, "formation_energy_eV_per_atom": -1.665, "structure_is_by_analogy": true}, {"formula": "La2NCl", "space_group": "R-3m", "share_of_atoms": 0.444, "formation_energy_eV_per_atom": -1.853, "structure_is_from": "OQMD"}], "energy_above_that_mixture_meV_per_atom": -3}, "notes_on_the_results": {"notes": ["Through its 6 N, La1 shares edges with 12 La, and corners with 6 La (La–N–La 171°). Through its 3 N and 3 Cl, La2 shares a face with 1 La, edges with 9 La, and corners with 9 La (La–N/Cl–La 140 to 171°).", "The relaxed crystal is itself among the listed phases, one built by analogy with a form of Nd₃N₂Cl.", "No lower state came from starting with parallel spins."]}, "run_times": {"relaxation_and_ground_state": ["The learned potential PET-MAD, first guess at the structure, which DFT may not use (12 atoms): 11 s on 4 vCPUs (AMD EPYC).", "r²SCAN single point, 5 runs (12 atoms): from 29 s (200 k-points, light settings) to 45 s (200 k-points, spin-polarised, light settings) on 4 vCPUs (Intel Xeon), summing to 3.0 min.", "r²SCAN relaxation, 2 runs (12 atoms, 4 steps): 7 s (200 k-points) and 18 s (507 k-points) on 16 vCPUs (Intel Xeon).", "r²SCAN single point with band energies (12 atoms, 242 k-points, bands at 114 k-points): 16 s on 16 vCPUs (Intel Xeon).", "Together these used 24 vCPU-minutes."]}}